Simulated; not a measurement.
{"property": "how strain changes a point defect's energies", "host": "orthorhombic NiSi", "formula": "NiSi", "defect": "C on a site of Si", "symbol": "C_Si", "method": "Plane-wave PAW DFT, in a supercell of 96 sites with 4×4×4 k-points, Methfessel–Paxton smearing of 0.2 eV and the defect's own symmetry, at 0 K and without vibrations, dispersion or spin–orbit coupling. It started on that site and was rattled and relaxed, and no other site was searched. PBEsol relaxed the atoms to 0.005 eV/Å without strain, and to 0.01 at each strain of the series. r²SCAN and RPBE each moved the atoms again, without strain. Each method has its own lattice and elastic constants, and its cutoff's middle is 390 eV in PBEsol, 570 eV in r²SCAN and 390 eV in RPBE. Each relaxed cell was searched for lower electronic states of that symmetry. A strained one starts from the unstrained structure and magnetic order, so another form may come lower under strain. Dipoles come from the stress less the perfect supercell's, averaged over the defect's own symmetry.", "known_error": "On about 4×4×4 k-points the main method (PBEsol, or RPBE in Fe, Co and Ni) missed 63 measured volumes of solutes and vacancies in elemental metals by just over 25% of their mean size on average, with every clear sign right, which narrowly fails a mark that was set beforehand. It was worst in iron and for both vacancies that were checked, whose contractions came out about twice the measured ones. No compound was checked. The series' departures from straight lines depend on the k-mesh, and are unsure.", "definitions": "Strain and stress are positive in tension. The conventional cell's a lies along x and its b in the plane of x and y, and tensors are listed as xx, yy, zz, yz, xz and xy. The elastic dipole is minus the formation energy's slope in the strain, with the atoms' chemical potentials fixed. The relaxation volume is that energy's slope in the pressure, where 1 Å³ is 6.24 meV/GPa. It's the crystal's change of volume at a fixed number of sites. An atom's listed neighbours are only its nearest, and may leave out bonds that are over about a tenth longer. Under biaxial strain the crystal is a film on the named plane with a free face, and under uniaxial stress a bar along the named direction with free sides, both by linear elasticity.", "notes": ["In this host the slopes under biaxial strain or uniaxial stress depend on the k-mesh, and are rough. In four repeats on a finer k-mesh in this host, a slope under biaxial strain or uniaxial stress moved by 12 to 43% of its record's largest."], "host_crystal": {"space_group": "Pnma", "a_b_c_Å": {"PBEsol": [5.099, 3.359, 5.511], "r²SCAN": [5.111, 3.345, 5.568], "RPBE": [5.213, 3.378, 5.667]}, "volume_per_atom_Å3": {"PBEsol": 11.8, "r²SCAN": 11.9, "RPBE": 12.48}, "bulk_modulus_GPa": {"PBEsol": 182, "r²SCAN": 179, "RPBE": 156}, "elastic_constants_in_PBEsol_GPa": {"C11": 294, "C12": 178, "C13": 100, "C22": 244, "C23": 165, "C33": 246, "C44": 119, "C55": 142, "C66": 141}}, "structure_in_PBEsol": {"point_group_within_0.04_Å": "m", "in_words": "One C has 5 Ni at 1.93 to 2.10 Å, and lies 0.28 Å from a site of Si, which in the perfect crystal has 6 neighbours at a mean 2.33 Å. The host's other largest moves are Ni by 0.39 Å and Ni by 0.39 Å.", "nearest_atoms_Å": ["C 0.00 0.00 0.00", "Ni 1.25 0.00 -1.46", "Ni -1.11 1.35 1.02", "Ni -1.11 -1.35 1.02", "Ni 1.29 1.58 0.48", "Ni 1.29 -1.58 0.48"]}, "Bader_charges_and_volumes_in_PBEsol": "C -0.69 e and 9.4 Å³; the perfect host's Ni -0.57 e and 12.2 Å³; the perfect host's Si +0.57 e and 11.4 Å³", "elastic_dipole_eV": {"PBEsol": [-7.0, -8.9, -4.6, 0.0, 2.5, 0.0], "r²SCAN": [-6.6, -8.2, -4.1, 0.0, 3.2, 0.0], "RPBE": [-6.0, -7.4, -3.5, 0.0, 3.1, 0.0]}, "relaxation_volume_Å3": {"PBEsol": -5.4, "r²SCAN": -5.2, "RPBE": -5.4}, "slopes_of_the_formation_energy": {"meV_per_%_of_biaxial_strain": {"(0 0 1)": {"PBEsol": 110, "r²SCAN": 108, "RPBE": 99}}, "meV_per_%_of_strain_under_uniaxial_stress": {"[1 0 0]": {"PBEsol": 3, "r²SCAN": 7, "RPBE": 1}}}, "agreement_of_the_methods": "Each of the defect's volumes and slopes has 3 methods. Of the 2 that aren't close to zero, they agree on every sign, and their range is a median 7% of the largest size.", "series_in_PBEsol": {"hydrostatic_pressure": {"volume_change_%": [-1.5, 0.0, 1.5], "pressure_GPa": [2.82, 0.0, -2.63], "defect": {"change_in_formation_energy_meV": [-98, 0, 86], "mean_distance_from_C_to_its_5_nearest_Ni_Å": [2.063, 2.036, 2.025]}}, "biaxial_strain_on_(0 0 1)": {"strain_%": [-2.0, -1.0, 0.0, 1.0, 2.0], "stress_GPa": [-6.68, -3.2, 0.0, 2.91, 5.59], "volume_change_per_unit_strain": 0.92, "defect": {"change_in_formation_energy_meV": [-276, -124, 0, 95, 161], "mean_distance_from_C_to_its_5_nearest_Ni_Å": [2.018, 2.026, 2.036, 2.047, 2.071]}}, "uniaxial_stress_along_[1 0 0]": {"strain_%": [-1.0, 0.0, 1.0], "stress_GPa": [-1.74, 0.0, 1.46], "volume_change_per_unit_strain": 0.32, "defect": {"change_in_formation_energy_meV": [-2, 0, 0], "mean_distance_from_C_to_its_5_nearest_Ni_Å": [2.033, 2.036, 2.036]}}}, "run_times": ["PBEsol relaxation, in the DFT code (96 atoms): 29 s on 32 vCPUs (AMD EPYC).", "PBEsol relaxation and search for lower states of the perfect supercell, in the DFT code (96 atoms): 40 s on 32 vCPUs (AMD EPYC).", "PBEsol relaxation and search for lower states, in the DFT code (96 atoms): 155 s on 32 vCPUs (AMD EPYC).", "PBEsol relaxations and searches for lower states under strain of the perfect supercell, in the DFT code, 3 runs (96 atoms): 86 to 167 s each on 32 vCPUs (AMD EPYC).", "PBEsol relaxations and searches for lower states under strain, in the DFT code, 3 runs (96 atoms): 238 to 816 s each on 32 vCPUs (AMD EPYC).", "r²SCAN relaxation and search for lower states of the perfect supercell, in the DFT code (96 atoms): 93 s on 32 vCPUs (AMD EPYC).", "r²SCAN relaxation and search for lower states, in the DFT code (96 atoms): 438 s on 32 vCPUs (AMD EPYC).", "RPBE relaxation and search for lower states of the perfect supercell, in the DFT code (96 atoms): 44 s on 32 vCPUs (AMD EPYC).", "RPBE relaxation and search for lower states, in the DFT code (96 atoms): 281 s on 32 vCPUs (AMD EPYC)."]}